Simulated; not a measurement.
{"formula": "CsK3Cd2Pb2", "space_group": "Pm", "property": "refractive index and optical absorption", "method": {"name": "r²SCAN by independent particles, moved to HSE06's gap, without excitons, local fields, phonons or spin–orbit coupling", "program": "dft", "known_error": "In our tests on 54 crystals with direct gaps over 1.2 eV, it missed the refractive index measured below the gap by 3% on average, while Abbe numbers were about a quarter too high, and absorption near the edge was often only half the measured."}, "notes": ["If p, d or f levels of Pb form a band edge, spin–orbit coupling mixes them, which can brighten a weak or forbidden transition, though not one that parity forbids, and can shrink the spread between polarisations.", "The remaining notes are on the crystal's structure and ground state.", "Without spin–orbit coupling, the gap in r²SCAN of a compound of Pb, Bi or Po can be far wider than the real one, as it is in PbTe and Bi₂Te₃."], "structure": {"cell": {"a": 6.97, "b": 6.638, "c": 7.392, "beta": 104.98}, "sites": [["Cs", "1a", 0, 0, 0], ["K", "1a", 0.3483, 0, 0.6634], ["K", "1b", 0.0765, 0.5, 0.358], ["K", "1b", 0.7209, 0.5, 0.6897], ["Cd", "2c", 0.5445, 0.2509, 0.1781], ["Pb", "1a", 0.7863, 0, 0.4598], ["Pb", "1b", 0.2855, 0.5, 0.9077]], "relaxed_in": "r²SCAN", "starting_structure": "a calculated one from the Open Quantum Materials Database"}, "values": {"refractive_index_at_long_wavelengths": 3.62, "electronic_permittivity": 13.1, "refractive_index_at_589_nm": 3.51, "refractive_index_at_589_nm_by_polarisation": {"at 50° from c": 3.97, "at 35° from a": 2.38, "along b": 4.03}, "birefringence_at_long_wavelengths": 0.935, "birefringence_at_589_nm": 1.646, "abbe_number": null, "onset_of_direct_absorption_at_1_per_μm_eV": 0.66, "onset_above_band_gap_eV": 0.36, "onset_of_direct_absorption_at_10_per_μm_eV": 1.42, "direct_absorption_at_589_nm_per_μm": 73, "efficiency_of_an_ideal_solar_cell_0.5_μm_thick_by_direct_absorption_percent": 4.2}, "ground_state": {"method": "r²SCAN", "program": "dft", "energy_above_hull_meV_per_atom": 12, "magnetic_order": "none"}, "notes_on_the_results": {"notes": ["Every transition is moved up by 0.12 eV, which makes the least direct gap 0.59 eV, as in HSE06. The band gap in HSE06 is 0.30 eV, and without phonons nothing is absorbed between the two.", "The transition across r²SCAN's least direct gap, at Γ, is weak: its Kane energy 2|p|²/m is 0.15 eV, as a mean over polarisations. The first transition at that point whose mean Kane energy is 1 eV or more lies 0.60 eV higher.", "Some polarisation reaches 1 per μm at 0.62 eV, and at 0.79 eV all of them do, a spread of 0.17 eV. The first polarisation lies at 19° from c and the last along b, 90° apart.", "Up to 8 eV, the mean ε₂, smoothed by 0.1 eV, has a peak of 23 at 2.0 eV.", "Light of 589 nm lies above the direct gap, so the index there is the real part of a complex one, which we haven't tested and which can change fast with the wavelength. The mean index doesn't rise from 656 nm to 486, where it is 4.21 and 2.04, so it has no Abbe number.", "Sunlight (AM1.5G) offers 69.0 mA/cm² above the band gap of 0.30 eV, of which a film 500 nm thick on a mirror, with no reflection at its front, absorbs 60.8 by direct transitions. With only the radiative loss of a perfect absorber with that gap, a film's efficiency would be 4.2%.", "The onsets share the error of HSE06's gap. In our tests on 27 semiconductors to which it gave under 1 eV, HSE06 missed the measured gap by 0.2 eV on average."]}, "run_times": {"this_property": ["HSE06 single point with band energies, 2 runs (8 atoms, 40 k-points, bands at 5 k-points): 33 to 39 s each on 16 vCPUs (Intel Xeon).", "r²SCAN single point with independent-particle optics (8 atoms, 96 k-points, 108 bands, k·p interpolation between the k-points): 1.8 min on 4 vCPUs (Intel Xeon).", "r²SCAN single point with independent-particle optics (8 atoms, 96 k-points, 1 k-point for the optics, 12 empty bands): 56 s on 4 vCPUs (Intel Xeon).", "Together these used 30 vCPU-minutes."]}}